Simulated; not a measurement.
{"formula": "BaSn", "space_group": "Cmcm", "property": "Seebeck coefficient against doping and temperature", "of": {"carriers": "holes"}, "method": {"name": "Boltzmann equation at a constant relaxation time, on r²SCAN's bands with spin–orbit coupling", "program": "The DFT code and BoltzTraP2 26.3.1", "known_error": "In our tests on six undoped semimetals at 300 K, it had the wrong sign in four, and missed the measured coefficients by 9 to 177 μV/K. In later tests with the DFT code on ScAs and WSi₂, whose bands overlap by over 1 eV, it had the right signs, and missed their small coefficients by up to 7 μV/K. Our only test on a doped crystal whose bands overlap by over 0.1 eV in r²SCAN was Cu₃SbSe₄, which is really a semiconductor, and there it missed measured coefficients by up to 340 μV/K."}, "notes": ["BoltzTraP2 interpolated the bands from 807 k-points that symmetry leaves distinct, and misses further points near the edges by about 3 meV.", "Each mass is that of one parabolic band with as many holes and the same conductivity or Seebeck coefficient. Those are of the holes alone, and count the undoped crystal's own among them.", "The values without an axis are for grains of all orientations side by side.", "While one sign of carrier conducts, the coefficient depends on how the relaxation time changes with energy, and not on its length. The second set of values has scattering in proportion to the density of states, which in doped crystals missed measurements by more, nearly always falling short, and sometimes had the wrong sign. Among undoped semimetals it had the measured sign in CoSi, NbP, NbAs, TaAs and ScAs, but on r²SCAN's bands not in Fe₂VAl.", "Doping only moves the Fermi level in the static crystal's bands, which is crude at 10²¹ per cm³. Phonon drag and polarons are left out, and whether the crystal can be so doped or so heated isn't calculated."], "caution": "Some of these results are doubtful; see the notes after them.", "structure": {"cell": {"a": 5.374, "b": 12.63, "c": 4.708}, "sites": [["Ba", "4c", 0, 0.1344, 0.25], ["Sn", "4c", 0, 0.4274, 0.25]], "relaxed_in": "r²SCAN", "starting_structure": "a measured one from the Crystallography Open Database"}, "values": {"net_doping_per_cm3": [1e+18, 1e+19, 1e+20, 1e+21], "seebeck_coefficient_microvolt_per_K": {"300 K": [-5, -4, -3, 7], "600 K": [-8, -8, -5, 11], "900 K": [-16, -15, -12, 8]}, "seebeck_coefficient_with_scattering_by_density_of_states_microvolt_per_K": {"300 K": [20, 20, 22, -13], "600 K": [43, 43, 42, -1], "900 K": [46, 46, 43, 9]}, "seebeck_coefficient_by_axis_microvolt_per_K": {"a": {"300 K": [4, 4, 5, 18], "600 K": [16, 16, 18, 31], "900 K": [28, 29, 30, 39]}, "b": {"300 K": [-56, -56, -56, 12], "600 K": [-115, -115, -111, -10], "900 K": [-150, -150, -148, -66]}, "c": {"300 K": [-3, -3, -1, 0], "600 K": [-7, -7, -4, -3], "900 K": [-19, -19, -16, -9]}}, "conductivity_over_relaxation_time_1e18_per_ohm_m_s": {"300 K": [54, 54, 54, 65], "600 K": [57, 57, 56, 63], "900 K": [60, 60, 60, 63]}, "conductivity_over_relaxation_time_by_axis_1e18_per_ohm_m_s": {"a": {"300 K": [53, 53, 54, 76], "600 K": [55, 55, 56, 76], "900 K": [58, 58, 59, 78]}, "b": {"300 K": [12, 12, 11, 6.2], "600 K": [14, 14, 12, 6.6], "900 K": [16, 16, 15, 7.8]}, "c": {"300 K": [98, 97, 97, 110], "600 K": [100, 100, 100, 110], "900 K": [110, 110, 110, 100]}}, "undoped_seebeck_coefficient_microvolt_per_K": {"300 K": -5, "600 K": -8, "900 K": -16}, "undoped_seebeck_coefficient_with_scattering_by_density_of_states_microvolt_per_K": {"300 K": 20, "600 K": 43, "900 K": 46}, "undoped_seebeck_coefficient_by_axis_microvolt_per_K": {"a": {"300 K": 4, "600 K": 16, "900 K": 28}, "b": {"300 K": -56, "600 K": -115, "900 K": -150}, "c": {"300 K": -3, "600 K": -7, "900 K": -19}}, "undoped_conductivity_over_relaxation_time_1e18_per_ohm_m_s": {"300 K": 54, "600 K": 57, "900 K": 60}, "undoped_conductivity_over_relaxation_time_by_axis_1e18_per_ohm_m_s": {"a": {"300 K": 53, "600 K": 55, "900 K": 58}, "b": {"300 K": 12, "600 K": 14, "900 K": 16}, "c": {"300 K": 98, "600 K": 100, "900 K": 110}}, "undoped_carriers_of_each_sign_per_cm3": {"300 K": 3.3e+20, "600 K": 3.8e+20, "900 K": 4.8e+20}, "fermi_level_below_the_valence_band_top_eV": {"300 K": [0.22, 0.23, 0.24, 0.44], "600 K": [0.24, 0.24, 0.25, 0.43], "900 K": [0.26, 0.26, 0.27, 0.43]}, "conductivity_mass_in_electron_masses": {"300 K": [0.24, 0.24, 0.25, 0.44], "600 K": [0.27, 0.27, 0.28, 0.46], "900 K": [0.32, 0.32, 0.33, 0.5]}, "seebeck_mass_in_electron_masses": {"300 K": [0.44, 0.44, 0.44, 0.26], "600 K": [0.46, 0.46, 0.45, 0.27], "900 K": [0.45, 0.45, 0.44, 0.3]}, "highest_power_factor_over_relaxation_time_1e10_W_per_m_K2_s": {"300 K": 0.64, "600 K": 0.83, "900 K": 0.44}, "doping_at_that_power_factor_per_cm3": {"300 K": 8e+20, "600 K": 8e+20, "900 K": 1e+21}, "seebeck_coefficient_at_that_power_factor_microvolt_per_K": {"300 K": 10, "600 K": 12, "900 K": 8}, "overlap_of_these_bands_eV": 0.35}, "ground_state": {"method": "r²SCAN", "program": "dft", "energy_above_hull_meV_per_atom": 0, "magnetic_order": "none"}, "notes_on_the_results": {"notes": ["The undoped crystal's own electrons and holes change the coefficient by 10 μV/K or more up to 10²⁰ per cm³ at 300 K, up to 10²⁰ at 600 K and up to 10²¹ at 900 K, and the second set's often at heavier doping and lower temperature too. Those values, of which some even have their sign reversed, hang on the overlap, and on giving electrons and holes the same relaxation time. r²SCAN can close a real gap. HSE06 gives these bands no gap.", "The bands have an overlap of 0.35 eV, against an overlap of 0.39 eV without spin–orbit coupling. A narrow gap or an overlap can change much with the method, and these results with it.", "Within 0.3 eV of their top, the valence bands have maxima at a point near k = (0, 0.56, 0.14) (4 valleys). Here k is in the reciprocal axes of the conventional cell. Valleys with a barrier of under 15 meV between them count as one.", "If the real crystal has a gap, even HSE06 may leave it too narrow or closed, since the structure was relaxed without one, which can move the bonds that set it.", "The undoped values hang on the overlap, and the coefficient above all on the assumption that electrons and holes have the same relaxation time. At 300, 600 and 900 K the two sets disagree even in its sign, so the bands alone don't settle it.", "The highest power factor is sought among the dopings of 10¹⁷ to 10²¹ per cm³ that give the coefficient the carriers' own sign, and leave the Fermi level within 0.5 eV of the overlap. At 900 K it is still rising at one of those limits. At 300, 600 and 900 K its coefficient is under 100 μV/K in size, so the carriers' own conduction of heat would leave a poor thermoelectric."]}, "run_times": {"this_property": ["r²SCAN+SOC single point with band energies, 4 runs (4 atoms, 336 k-points): from 12 s (bands at 50 k-points) to 30 s (bands at 263 k-points) on 16 vCPUs (AMD EPYC), summing to 91 s.", "BoltzTraP2, band interpolation and Boltzmann transport (4 atoms, 6 bands, 807 irreducible k-points): 21 s on 4 vCPUs (AMD EPYC).", "BoltzTraP2, band interpolation and search for valleys (4 atoms, 6 bands, 807 irreducible k-points): 19 s on 4 vCPUs (AMD EPYC).", "Together these used 27 vCPU-minutes."]}}